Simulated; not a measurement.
{"formula": "AgCu2TaSe4", "space_group": "P-42m", "property": "point defect", "of": {"defect": "interstitial Se"}, "method": {"name": "r²SCAN+rVV10 supercell at one k-point, searched from several starting structures in PBEsol, corrected for its size, and set against HSE06's band edges", "program": "VASP 6.6.1, with our DFT code for the band edges and the permittivity, and pydefect 0.10.1 for the correction"}, "notes": ["Charges from +4 to −2 were calculated, in a supercell of 48 atoms whose images lie 10.0 Å apart. There, at one mean-value k-point, away from Γ, VASP relaxed 24 defect structures with PBEsol, and then, with r²SCAN+rVV10, the best at each charge that the defect held. A relaxation stops, often at its first step in the second functional, once it is predicted to gain under 4 meV more in the first or 8 meV in the second, and that gain is counted. One that runs out of steps may have up to 50 meV left. The size correction (after Kumagai and Oba) uses a static permittivity of 6.1 to 6.7 by axis.", "The remaining notes are on the crystal's structure and ground state.", "r²SCAN+rVV10 puts Cu's and Ag's filled d levels too high, so such a compound's gap is typically 0.6 to 1.1 eV too narrow, and can close."], "caution": "Some of these results are doubtful; see the notes after them.", "structure": {"cell": {"a": 5.651, "c": 6.056}, "sites": [["Ag", "1a", 0, 0, 0], ["Cu", "2f", 0.5, 0, 0.5], ["Ta", "1c", 0, 0, 0.5], ["Se", "4n", 0.2555, 0.2555, 0.2748]], "relaxed_in": "r²SCAN+rVV10", "starting_structure": "a calculated one, made by putting other elements into a structure from the Materials Project or the Crystallography Open Database and relaxing it with the learned potential PET-OMat"}, "values": {"host_band_gap_eV": 2.31, "stable_charges": [1, 0, -1], "transition_levels": [{"charges": "+1/0", "above_valence_band_eV": 0.35, "below_conduction_band_eV": 1.96}, {"charges": "0/-1", "above_valence_band_eV": 2.25, "below_conduction_band_eV": 0.06}], "formation_energy_with_fermi_level_at_valence_band_top_eV": {"+2": 1.67, "+1": 1.14, "0": 1.5, "-1": 3.75, "-2": 6.24}, "formation_energy_with_fermi_level_in_mid_gap_eV": 1.5, "growth_for_these_energies": {"favours_the_defect": "most", "chemical_potentials_from_elements_at_0_K_eV": {"Se": -0.05}, "in_equilibrium_with": ["solid Ag₂Se from the Materials Project", "solid AgSe₂ (structure by analogy)"]}, "opposite_growth": {"chemical_potentials_from_elements_at_0_K_eV": {"Se": -0.37}, "in_equilibrium_with": ["elemental Ag", "solid Ag₂Se from the Materials Project"], "adds_to_formation_energy_eV": 0.32}, "unpaired_electrons": {"+1": 1, "0": 0, "-1": 1}, "capture_of_a_carrier": {"charge_before": 1, "captures": "electron", "zero_phonon_line_eV": 1.96, "relaxation_energy_eV": 0.08, "mean_phonon_energy_meV": null, "huang_rhys_factor": null, "classical_barrier_to_nonradiative_capture_eV": null, "emission_peak_if_radiative_eV": 1.88, "emission_width_at_300_K_eV": 0.15}}, "ground_state": {"method": "r²SCAN+rVV10", "program": "our DFT code", "energy_above_hull_meV_per_atom": 0, "magnetic_order": "none"}, "notes_on_the_results": {"notes": ["Aligned by the mean electrostatic potential, HSE06's valence-band top lies 0.43 eV below r²SCAN+rVV10's, and its conduction-band bottom 0.21 eV above r²SCAN+rVV10's, whose gap is 1.68 eV with the supercell's settings. These values leave out spin–orbit coupling, which narrows the ground state's gap by 0.03 eV. Unless it is said below, a deep level stays put while those edges move, so its depth changes by that edge's shift.", "At a charge of −1, with one unpaired electron and 61% of the atoms' spin on one Ta, it has 1 Cu at 2.34 Å, 1 Se at 2.37 Å and 1 Ta at 2.68 Å, and one Se atom has moved 1.4 Å away from it. At a charge of 0, it has 1 Cu at 2.34 Å, 1 Se at 2.38 Å, 1 Ta at 2.65 Å and 1 Ag at 2.91 Å, and one Se atom has moved 1.3 Å away from it. At a charge of +1, with one unpaired electron and 34% of the atoms' spin on two Se, it has 1 Cu at 2.35 Å, 1 Se at 2.37 Å, 1 Ta at 2.69 Å and 1 Ag at 2.78 Å, and one Se atom has moved 1.3 Å away from it.", "At a charge of −2 it or the atoms near it can rearrange, but the best such structure that was found misses being stable by 0.17 eV where it comes nearest: it has 2 Cu at 2.57 to 2.61 Å, 1 Ag at 2.61 Å, 1 Ta at 2.65 Å and 2 Se at 3.07 Å.", "From its element at 0 K, whatever else that would form, it costs 0.05 eV less.", "At a charge of +1 the defect can capture an electron from the conduction-band bottom, which frees 1.96 eV. The atoms then move, by 2.5 amu^½ Å in mass-weighted distance, and give 0.08 eV to phonons, so the emission peaks at 1.88 eV. They relax too little within the cell for the phonons' energy to be told from noise, but by a classical estimate the band is 0.15 eV wide at half its height at 300 K. As it came, that energy is 18 meV, for a Huang–Rhys factor of 4.7, which is only for information. The two states' parabolas cross 10.7 eV up, which is the classical barrier to capture without light. Any error in HSE06's gap passes into these energies. With so little relaxation the barrier can't be told from noise either. In our tests in GaN, this method's emission peaks were 0.15 to 0.9 eV too low.", "With the Fermi level at the valence-band top, the formation energy is 3.92 eV at a charge of +4 and 2.56 eV at +3. By these runs those charges are never stable, and in a larger cell the defect may not keep them.", "At a charge of +2, where it isn't stable, the last carriers may be the band's own, which only so small a cell holds near the defect. The level (+1/0) lies inside r²SCAN's own valence band, and would leave the gap if it moved with that edge to HSE06's. The level (0/−1) lies inside r²SCAN's own conduction band, and would leave the gap if it moved with that edge to HSE06's. The level (0/−1) lies so near the conduction-band bottom that the charge −1 may not be stable. Each charge's spin was chosen at a k-point that splits degenerate levels, and in PBEsol unless another came close there, so a higher one may be the true one. Only its likeliest places were calculated, so a lower one may have been missed. Only the nearest neighbours are listed, so longer bonds may be left out."], "on_the_method": {"known_error": "This sort of defect wasn't checked systematically, but donors' levels deeper than 0.1 eV were 0.4 eV from measured ones on average, and anion vacancies' 0.6 eV; formation energies were 0.5 eV off for Schottky and Frenkel pairs, nearly all in halides, and a like calculation of neutral oxygen vacancies was 0.8 eV off."}}, "run_times": {"this_property": ["Our DFT code, r²SCAN single point, 2 runs (8 atoms): 6 s (48 k-points) and 15 s (192 k-points) on 4 vCPUs (AMD EPYC).", "Our DFT code, r²SCAN single point with band energies, 2 runs (8 atoms, 48 k-points): 6 s (bands at 13 k-points) and 16 s (bands at 41 k-points) on 4 vCPUs (AMD EPYC).", "Our DFT code, HSE06 single point with band energies (8 atoms, 54 k-points, bands at 8 k-points): 92 s on 16 vCPUs (Intel Xeon).", "Our DFT code, r²SCAN single point with band energies (8 atoms, 5×5×5 k-mesh, bands at 4 k-points): 7 s on 4 vCPUs (AMD EPYC).", "Our DFT code, r²SCAN DFPT Γ-point phonons, permittivity and Born charges with their ground state (8 atoms, 5×5×5 k-mesh, further k-points of its own for the field's response): 52 s on 16 vCPUs (Intel Xeon).", "pydefect, finite-size charge corrections, 33 runs: 1 to 6 s each on 4 vCPUs, summing to 93 s.", "Its runs, timed or not, include those on the perfect crystal, and any on an element, but not those behind its hull of competing phases."]}}